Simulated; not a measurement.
{"formula": "Ni2MnAl", "space_group": "Fm-3m", "property": "surface energy and work function", "of": {"face": "(1 1 1)", "terminations": ["Mn, with Ni at 0.83 Å beneath it as cut", "Ni, with Al at 0.83 Å beneath it as cut"]}, "method": {"name": "r²SCAN on a slab", "program": "dft", "known_error": "In our r²SCAN tests on four faces of Fe and Ni, work functions were 0.25 to 1.0 eV too low, and Fe's mean surface energy matched measurement; other magnets' are untested."}, "notes": ["The slab was started in the crystal's magnetic order, and no other was tried at the face.", "The surface stress is rough: in our test on one face of a metal, it went from 0.8 to 1.9 N/m with the mesh and the thickness.", "The moments are sizes, for each element's outermost atoms, however deep those lie. Each is within a sphere whose radius is about 0.4 of its atom's shortest bond, so a change in that bond at the face changes the value by that alone.", "The cut breaks 27.8 Ni–Mn (2.50 Å), 20.8 Mn–Al (2.88 Å), 20.8 Ni–Ni (2.88 Å) and 13.9 Ni–Al (2.50 Å) bonds per nm², for the two new faces together.", "The slab's two sides differ, so its energy and stress are their means, and any pair of numbers is in the order of the terminations.", "The slab is bare and stoichiometric. A learned potential (PET-OMat) chose its cut and starting positions, from which r²SCAN relaxed it, with its middle held. A reconstruction may have been missed, and no other thickness was tried.", "The remaining notes are on the crystal's structure and ground state.", "r²SCAN can give a metal moments that are too large, or that the real one lacks, and can choose the wrong order."], "values": {"mean_surface_energy_J_per_m2": 2.17, "work_function_eV": [3.75, 4.25], "mean_tensile_surface_stress_averaged_over_directions_N_per_m": 2.1, "outer_atoms_move_out_from_slab_middle_A": [{"Mn": 0.0}, {"Ni": -0.25}], "moment_within_spheres_of_topmost_atoms_μB": [{"Mn": 4.02, "Ni": 0.42}, {"Mn": 3.45, "Ni": 0.33}], "their_moment_within_spheres_in_the_crystal_μB": [{"Mn": 3.63, "Ni": 0.61}, {"Mn": 3.63, "Ni": 0.61}]}, "structure": {"cell": {"a": 5.766}, "sites": [["Ni", "8c", 0.25, 0.25, 0.25], ["Mn", "4a", 0, 0, 0], ["Al", "4b", 0.5, 0.5, 0.5]], "relaxed_in": "r²SCAN", "starting_structure": "a calculated one from the Materials Project", "slab": {"atoms": 16, "thickness_A": 13.3, "surface_cell": {"a": 4.08, "b": 4.08, "gamma": 120.0}}}, "ground_state": {"method": "r²SCAN", "program": "dft", "energy_above_hull_meV_per_atom": 0, "magnetic_order": "ferromagnetic"}, "notes_on_the_results": {"notes": ["Another cut of this face gives 2.23 J/m², as the mean of its two sides.", "Another cut of this face gives 2.32 J/m²."]}, "run_times": {"this_property": ["The learned potential PET-OMat, first guess at the structure, which DFT may not use (4 atoms): 10 s on 4 vCPUs (AMD EPYC).", "The learned potential PET-OMat, screening and relaxations of candidate slabs, 3 runs (at most 96 atoms): from 20 s (1 face) to 52 s (7 faces) on 16 vCPUs (Intel Xeon), summing to 94 s.", "r²SCAN relaxation in a fixed cell, 5 runs (spin-polarised, cell with vacuum): from 17 s (16 atoms, 81 k-points, 4 steps) to 2.1 min (32 atoms, 54 k-points, 5 steps) on 16 vCPUs (AMD EPYC), summing to 4.3 min.", "r²SCAN single point, 6 runs (spin-polarised): from 24 s (16 atoms, 196 k-points, cell with vacuum) to 3.2 min (32 atoms, 112 k-points, cell with vacuum) on 16 vCPUs (AMD EPYC), summing to 7.7 min.", "r²SCAN single point, 3 runs (4 atoms, spin-polarised): from 54 s (3,920 k-points) to 1.8 min (4,480 k-points) on 4 vCPUs (AMD EPYC), summing to 3.7 min.", "Together these used 3.9 vCPU-hours.", "These runs were for 5 cuts of its faces together."]}}